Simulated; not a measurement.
{"formula": "Zn2MnPuO6", "space_group": "C2/c", "property": "magnetic ground state among collinear orders", "method": {"name": "r²SCAN+U (U = 1.7 eV on Mn and 1 eV on Pu)", "program": "dft", "known_error": "On oxides and halides with a U in our tests, it told rightly whether a magnet has a net moment or is an antiferromagnet in 158 of 184, missed measured ordered moments by 0.3 μB on average, and gave an order to 10 of 11 that really have none."}, "notes": ["The moments are spins alone, and a site's is that within a sphere whose radius is about 0.4 of its atom's shortest bond.", "A label such as O1 counts that element's sites, in the structure's order.", "The values with spin–orbit coupling rest on a further run, with no atom moved and the spins started along c. All the others leave it out. A small change in an actinide's spin doesn't show that the coupling matters little.", "The moments on plutonium are the spins alone, without the orbital moment, which opposes the spin and is usually as large or larger. The real moments on plutonium, and their order, may be quite different, or they may vanish.", "In our tests on oxides, the gap in r²SCAN with a U missed measured ones by 0.5 eV on average, and was about as often too wide as too narrow."], "caution": "Some of these results are doubtful; see the notes after them.", "structure": {"cell": {"a": 10.111, "b": 9.374, "c": 5.379, "beta": 102.96}, "sites": [["Zn", "8f", 0.1959, 0.0928, 0.3263], ["Mn", "4e", 0, 0.4118, 0.25], ["Pu", "4e", 0, 0.7751, 0.25], ["O", "8f", 0.1097, 0.2533, 0.1219], ["O", "8f", 0.1022, 0.4144, 0.5961], ["O", "8f", 0.1368, 0.0809, 0.6409]], "relaxed_in": "r²SCAN+U (U = 1.7 eV on Mn and 1 eV on Pu)", "starting_structure": "a calculated one from the Alexandria database"}, "values": {"magnetic_order": "antiferromagnetic", "kind_of_order_is_decided_in_this_method": true, "net_moment_μB_per_formula_unit": 0.0, "site_moments_μB": {"Mn": [3.34, -3.34], "Pu": [2.86, -2.86], "O1": [0.07, -0.07], "O2": [0.07, -0.07], "O3": [0.03, -0.03]}, "with_spin_orbit": {"sizes_of_spin_moments_μB": {"Mn": 3.34, "Pu": 2.67}}, "without_it_on_the_same_k_points": {"sizes_of_spin_moments_μB": {"Mn": 3.34, "Pu": 2.86}}, "list_of_orders": [{"order": "spins opposed in all of the Mn–Mn pairs at 3.17 Å, none of the Pu–Pu pairs at 5.00 Å and half at 5.19 Å", "energy_meV_per_magnetic_atom": -1.9}, {"order": "the ground state's order (spins opposed in all of the Mn–Mn pairs at 3.17 Å, all of the Pu–Pu pairs at 5.00 Å and all at 5.19 Å)", "energy_meV_per_magnetic_atom": -1.6}, {"order": "spins opposed in all of the Mn–Mn pairs at 3.17 Å, all of the Pu–Pu pairs at 5.00 Å and none at 5.19 Å", "energy_meV_per_magnetic_atom": -1.3}, {"order": "parallel spins", "energy_meV_per_magnetic_atom": 0}, {"order": "Mn opposed to Pu", "energy_meV_per_magnetic_atom": 37}]}, "ground_state": {"method": "r²SCAN+U", "program": "dft", "energy_above_hull_meV_per_atom": 176}, "notes_on_the_results": {"notes": ["By their coarse meshes of k-points, the list's energies can be several meV off.", "Spins are opposed in all of the Mn–Mn pairs at 3.16 Å and in none of the Mn–Pu pairs at 3.21 Å. The spins form (110) layers 1.2 to 3.1 Å apart, two up and two down.", "This is the lowest state found from 23 collinear starts. The list's distances and energies, per Mn or Pu atom, are from rougher runs with fewer k-points, on the structure relaxed from parallel spins. With the two compared states relaxed and with the full k-points, this state lies 2.3 meV per Mn or Pu atom below parallel spins. The order that is lowest in the list has no final run to set against this one, so the pattern of the opposed spins is in doubt. The list leaves out further states, from +1.7 up.", "The electrons with a U may settle in several states, and this is the lowest that a search found in this cell."]}}